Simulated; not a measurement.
{"formula": "MnCr2S4", "space_group": "Fd-3m", "property": "magnetic ground state among collinear orders", "method": {"name": "r²SCAN", "program": "dft", "known_error": "On insulators without a U in our tests, it told rightly whether a magnet has a net moment or is an antiferromagnet in 124 of 135, missed measured ordered moments by 0.4 μB on average, and gave an order to 9 of 22 that really have none."}, "notes": ["The moments are spins alone, and a site's is that within a sphere whose radius is about 0.4 of its atom's shortest bond."], "caution": "Some of these results are doubtful; see the notes after them.", "structure": {"origin_choice": 2, "cell": {"a": 10.105}, "sites": [["Mn", "8a", 0.125, 0.125, 0.125], ["Cr", "16d", 0.5, 0.5, 0.5], ["S", "32e", 0.2612, 0.2612, 0.2612]], "relaxed_in": "r²SCAN", "starting_structure": "a measured one from the Crystallography Open Database"}, "values": {"magnetic_order": "ferrimagnetic", "kind_of_order_is_decided_in_this_method": true, "net_moment_μB_per_formula_unit": 6.0, "magnetisation_T": 0.54, "site_moments_μB": {"Mn": [4.14, -4.09], "Cr": 2.79, "S": -0.06}, "list_of_orders": [{"order": "the ground state's order (spins opposed in none of the Cr–Cr pairs at 3.58 Å and half of the Cr–Mn pairs at 4.20 Å)", "energy_meV_per_magnetic_atom": -3.8}, {"order": "parallel spins", "energy_meV_per_magnetic_atom": 0}, {"order": "Cr opposed to Mn (spins opposed in none of the Cr–Cr pairs at 3.58 Å and all of the Cr–Mn pairs at 4.20 Å)", "energy_meV_per_magnetic_atom": 3.7}]}, "measured": ["The measured magnetic order is ferrimagnetic, in a Yafet-Kittel pattern, at low temperature (quoted by Miyata et al., arXiv:1911.12103, 2019).", "The measured net moment is about 1.23 μB per formula unit, in a non-collinear structure of the Yafet–Kittel type, at 1.8 K, by SQUID magnetometry, on a single crystal (Tsurkan et al., Physical Review B, 2003).", "The measured ordered moment of its Cr atoms is 3 μB, at 4.2 K, by neutron diffraction (Menyuk et al., Journal of Applied Physics, 1965).", "The measured ordered moment of its Mn atoms is 4.7 μB, at 4.2 K, by neutron diffraction (Menyuk et al., Journal of Applied Physics, 1965).", "A real order can be non-collinear, or repeat over a longer distance than any of the few arrangements that are calculated.", "A measured moment includes the orbital part, which a calculation without spin–orbit coupling leaves out.", "An ordered moment that is measured by neutrons includes the orbital part, and in an antiferromagnet is lowered by zero-point fluctuations of the spins, while a calculated one is the spin within a sphere.", "Measured: net moment 0.176 μB/atom (roughly, in a non-collinear structure of the Yafet–Kittel type, at 1.8 K, by SQUID magnetometry, on a single crystal).", "Measured: saturation moment per atom 0.181 μB (spinel, 4.2 K, at 10 kOe).", "Measured: saturation moment per atom 0.186 μB (spinel, low temperature, canted Mn sublattice).", "Measured: saturation moment per atom 0.171 μB (spinel, 1.5 K, extrapolated to zero field, magnetization).", "Measured: saturation moment per atom 0.1757 μB (single crystal, 1.8 K, SQUID magnetometry)."], "ground_state": {"method": "r²SCAN", "program": "dft", "energy_above_hull_meV_per_atom": 0}, "notes_on_the_results": {"notes": ["By their coarse meshes of k-points, the list's energies can be several meV off.", "Spins are parallel out to 3.57 Å, and opposed in half of the Cr–Mn pairs at 4.19 Å and in all of the Mn–Mn pairs at 4.38 Å.", "This is the lowest state found from eight collinear starts. The list's distances and energies, per Mn or Cr atom, are from rougher runs with fewer k-points, on the structure relaxed from parallel spins. With the two compared states relaxed and with the full k-points, this state lies 5.0 meV per Mn or Cr atom below parallel spins. The list leaves out further states, from +13.7 up.", "Without a U, the gap in r²SCAN of a compound with moments on an open d shell can be several times too narrow."]}}